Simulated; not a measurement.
{"formula": "PrRh3B2", "space_group": "P6/mmm", "property": "phonon-limited electrical resistivity", "method": {"name": "Harmonic phonons and their coupling to the electrons by linear response in r²SCAN, without spin–orbit coupling, and then the Boltzmann equation, whose result our own script scales to the converged plasma energy", "program": "our DFT code", "known_error": "In our tests it gave 0.35 to 1.6 times the measured resistivities of 37 compounds, and typically 0.85 times, but no crystal in those tests has 4f moments."}, "notes": ["The mesh of phonons stands for a supercell 13 Å wide. The electrons' smearing of 0.4 eV, with which the phonons were calculated, can hide a weak charge-density wave. For the sums over the Fermi surface, the phonons and their coupling were interpolated onto a much denser mesh.", "The resistivity that is given without an axis is the inverse of the conductivity's mean over directions, the mean free path is a mean too, and the plasma energy a root mean square.", "The 4f moments of Pr, which would scatter the carriers too, are left out.", "In our tests on 20 superconductors, λ in r²SCAN was typically 1.5 times the value inferred from experiment.", "The remaining notes are on the crystal's structure and ground state.", "Pr is calculated as trivalent, with its 4f electrons held in the core, so their moment and levels are left out. Its PAW file is pslibrary's, regenerated with an added f projector that was set by agreement with VASP."], "structure": {"cell": {"a": 5.483, "c": 3.119}, "sites": [["Pr", "1a", 0, 0, 0], ["Rh", "3g", 0.5, 0, 0.5], ["B", "2c", "1/3", "2/3", 0]], "relaxed_in": "r²SCAN", "starting_structure": "a measured one from the Crystallography Open Database"}, "values": {"resistivity_300K_microohm_cm": 36, "resistivity_by_axis_300K_microohm_cm": {"a": 85, "c": 17}, "resistivity_rise_300K_percent_per_K": 0.37, "resistivity_77K_microohm_cm": 6.3, "resistivity_of_8nm_wire_along_best_of_three_axes_300K_microohm_cm": 20, "current_weighted_mean_free_path_300K_nm": 3.7, "drude_lifetime_300K_fs": 5.4, "electronic_thermal_conductivity_by_wiedemann_franz_300K_W_per_m_K": 20, "plasma_energy_eV": 5.0, "plasma_energy_by_axis_eV": {"a": 3.2, "c": 7.3}, "root_mean_square_fermi_speed_1e6_m_per_s": 0.49, "states_of_both_spins_at_fermi_level_per_eV_per_atom": 0.54, "electron_phonon_coupling_lambda": 0.83, "transport_electron_phonon_coupling": 0.96, "phonon_energy_below_which_half_of_the_transport_coupling_lies_meV": 12, "phonon_energy_below_which_half_of_the_resistivity_at_77K_lies_meV": 10}, "ground_state": {"method": "r²SCAN", "program": "our DFT code", "energy_above_hull_meV_per_atom": 18, "magnetic_order_without_4f_moments": "none"}, "notes_on_the_results": {"notes": ["In μΩ cm, the resistivity is 1207 times the transport coupling, λ_tr, over the square of the plasma energy in eV, times 0.94 for how fully 300 K excites the phonons, and times 0.82 for the rest: the current favours the states that scatter least, and the bands change within kT of the Fermi level. The rise with temperature and the value at 77 K are by Ziman's formula, which at 77 K lay 10 to 80% above the full Boltzmann equation in our tests.", "The wire is a square one along c, the best of three directions at right angles, whose walls scatter every electron diffusely. Wires in other directions may differ: in our two tests on cubic metals, they gave up to 7% more in NiAl, and about twice as much in ReO₃.", "The mean free path isn't scaled to the converged plasma energy, and its convergence with the mesh for the Fermi surface wasn't checked. With an eighth of the points on the mesh for the Fermi surface, the resistivity comes out 1% higher, and the wire's differs by 1%. The density of states on the mesh for the Fermi surface is 6% above the converged one, so λ is probably about as much too high. The figure that is given for the states at the Fermi level is the converged one, and not the mesh's. The phonons' own mesh wasn't refined. At q = (0.5, 0, 0) and q = (0.5, 0, 0.5) in the reciprocal axes of the cell that is given, where a distortion would double the primitive cell, the phonons are merely interpolated, so an instability there could be missed."]}, "run_times": {"this_property": ["Our DFT code, r²SCAN single point, 2 runs (6 atoms): 5 s (200 k-points) and 10 s (1,296 k-points) on 4 vCPUs (AMD EPYC).", "Our DFT code, r²SCAN relaxation (6 atoms, 588 k-points, 5 steps): 11 s on 4 vCPUs (AMD EPYC).", "Our DFT code, r²SCAN DFPT electron–phonon coupling with its ground state, Boltzmann resistivity and Eliashberg equations (6 atoms, 972 k-points, 36-point q-mesh, 18,432-point fine k- and q-mesh): 6.5 min on 60 vCPUs (Intel Xeon).", "Together these used 6.6 vCPU-hours."]}}